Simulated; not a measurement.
{"formula": "Bi2ZnB2O7", "space_group": "Pba2", "property": "permittivity and refractive index", "units": {}, "notes": ["The starting structure is a measured one from the Crystallography Open Database, with 48 atoms in the primitive cell.", "A method without structure_from relaxed the crystal itself. Its time sums all of its runs on this crystal, with any search of magnetic orders. A method with structure_from starts from that ground state, whose runs its time leaves out, and so does one with relaxed_again_from, which then relaxes the crystal by its own method. Runs on elements and free atoms, which many crystals share, are mostly left out too. Machines differ, so like runs' times can differ severalfold. K-points are counted before symmetry."], "notes_on_several_methods": [{"methods": ["B3LYP", "HSE06", "HSE06+D3", "HSEsol", "PBE0", "r²SCAN0", "r²SCANh"], "note": "The force constants come from a coarser k-mesh than usual, and are corrected by the change that r²SCAN shows between the two."}], "caution": "Some of these results are doubtful; see the notes after them.", "calculated": {"the local density approximation": [{"method": "LDA", "program": "dft", "structure_from": "LDA", "calculation": "the dielectric response", "qualified_as": {"refractive index": "of the electrons alone, at long wavelengths", "birefringence": "of the electrons alone, at long wavelengths; in size"}, "values": {"static permittivity": 19.1, "electronic permittivity": 4.72, "refractive index": 2.17, "birefringence": 0.0672}, "details": {"static permittivity": "a mean over directions, with 25.8 along a, 18 along b and 13.6 along c of the calculated Pba2 cell", "electronic permittivity": "a mean over directions, with 4.86 along a, 4.57 along b and 4.71 along c of the calculated Pba2 cell", "refractive index": "a mean over directions, with 2.21 along a, 2.14 along b and 2.17 along c of the calculated Pba2 cell"}, "vCPU_hours": 22, "longest_run": "LDA DFPT Γ-point phonons, permittivity and Born charges with their ground state (48 atoms, 36 k-points, 96-point k-mesh for the field's response in a reduced basis): 84 min on 16 vCPUs (AMD EPYC)"}], "GGAs": [{"method": "BLYP", "program": "dft", "structure_from": "BLYP", "calculation": "the dielectric response", "qualified_as": {"refractive index": "of the electrons alone, at long wavelengths", "birefringence": "of the electrons alone, at long wavelengths; in size"}, "values": {"static permittivity": 23.9, "electronic permittivity": 4.5, "refractive index": 2.12, "birefringence": 0.0872}, "details": {"static permittivity": "a mean over directions, with 38.9 along a, 17.9 along b and 14.9 along c of the calculated Pba2 cell", "electronic permittivity": "a mean over directions, with 4.68 along a, 4.31 along b and 4.51 along c of the calculated Pba2 cell", "refractive index": "a mean over directions, with 2.16 along a, 2.08 along b and 2.12 along c of the calculated Pba2 cell"}, "vCPU_hours": 13, "longest_run": "BLYP DFPT Γ-point phonons, permittivity and Born charges with their ground state (48 atoms, 24 k-points, 96-point k-mesh for the field's response in a reduced basis): 48 min on 16 vCPUs (AMD EPYC)"}, {"method": "PBE", "program": "dft", "structure_from": "PBE", "calculation": "the dielectric response", "qualified_as": {"refractive index": "of the electrons alone, at long wavelengths", "birefringence": "of the electrons alone, at long wavelengths; in size"}, "values": {"static permittivity": 22.4, "electronic permittivity": 4.6, "refractive index": 2.14, "birefringence": 0.0812}, "details": {"static permittivity": "a mean over directions, with 34.1 along a, 18.4 along b and 14.6 along c of the calculated Pba2 cell", "electronic permittivity": "a mean over directions, with 4.77 along a, 4.42 along b and 4.6 along c of the calculated Pba2 cell", "refractive index": "a mean over directions, with 2.18 along a, 2.1 along b and 2.15 along c of the calculated Pba2 cell"}, "vCPU_hours": 5.7, "longest_run": "PBE DFPT Γ-point phonons, permittivity and Born charges with their ground state (48 atoms, 24 k-points, 96-point k-mesh for the field's response in a reduced basis): 21 min on 16 vCPUs (AMD EPYC)"}, {"method": "PBEsol", "program": "dft", "structure_from": "PBEsol", "calculation": "the dielectric response", "qualified_as": {"refractive index": "of the electrons alone, at long wavelengths", "birefringence": "of the electrons alone, at long wavelengths; in size"}, "values": {"static permittivity": 20.4, "electronic permittivity": 4.71, "refractive index": 2.17, "birefringence": 0.0733}, "details": {"static permittivity": "a mean over directions, with 28.7 along a, 18.4 along b and 14.1 along c of the calculated Pba2 cell", "electronic permittivity": "a mean over directions, with 4.87 along a, 4.55 along b and 4.71 along c of the calculated Pba2 cell", "refractive index": "a mean over directions, with 2.21 along a, 2.13 along b and 2.17 along c of the calculated Pba2 cell"}, "vCPU_hours": 7.6, "longest_run": "PBEsol DFPT Γ-point phonons, permittivity and Born charges with their ground state (48 atoms, 24 k-points, 96-point k-mesh for the field's response in a reduced basis): 28 min on 16 vCPUs (AMD EPYC)"}, {"method": "revPBE", "program": "dft", "structure_from": "revPBE", "calculation": "the dielectric response", "qualified_as": {"refractive index": "of the electrons alone, at long wavelengths", "birefringence": "of the electrons alone, at long wavelengths; in size"}, "values": {"static permittivity": 25.1, "electronic permittivity": 4.52, "refractive index": 2.13, "birefringence": 0.0867}, "details": {"static permittivity": "a mean over directions, with 42.1 along a, 18.1 along b and 15 along c of the calculated Pba2 cell", "electronic permittivity": "a mean over directions, with 4.7 along a, 4.33 along b and 4.53 along c of the calculated Pba2 cell", "refractive index": "a mean over directions, with 2.17 along a, 2.08 along b and 2.13 along c of the calculated Pba2 cell"}, "vCPU_hours": 11, "longest_run": "revPBE DFPT Γ-point phonons, permittivity and Born charges with their ground state (48 atoms, 24 k-points, 96-point k-mesh for the field's response in a reduced basis): 42 min on 16 vCPUs (AMD EPYC)"}, {"method": "RPBE", "program": "dft", "structure_from": "RPBE", "calculation": "the dielectric response", "qualified_as": {"refractive index": "of the electrons alone, at long wavelengths", "birefringence": "of the electrons alone, at long wavelengths; in size"}, "values": {"static permittivity": 26.6, "electronic permittivity": 4.49, "refractive index": 2.12, "birefringence": 0.089}, "details": {"static permittivity": "a mean over directions, with 46.9 along a, 17.9 along b and 15.2 along c of the calculated Pba2 cell", "electronic permittivity": "a mean over directions, with 4.67 along a, 4.3 along b and 4.5 along c of the calculated Pba2 cell", "refractive index": "a mean over directions, with 2.16 along a, 2.07 along b and 2.12 along c of the calculated Pba2 cell"}, "vCPU_hours": 16, "longest_run": "RPBE DFPT Γ-point phonons, permittivity and Born charges with their ground state (48 atoms, 24 k-points, 96-point k-mesh for the field's response in a reduced basis): 60 min on 16 vCPUs (Intel Xeon)"}], "GGAs with dispersion forces": [{"method": "PBE+D3", "program": "dft", "structure_from": "PBE+D3", "calculation": "the dielectric response", "qualified_as": {"refractive index": "of the electrons alone, at long wavelengths", "birefringence": "of the electrons alone, at long wavelengths; in size"}, "values": {"static permittivity": 20.6, "electronic permittivity": 4.64, "refractive index": 2.16, "birefringence": 0.0765}, "details": {"static permittivity": "a mean over directions, with 28.9 along a, 18.6 along b and 14.2 along c of the calculated Pba2 cell", "electronic permittivity": "a mean over directions, with 4.81 along a, 4.48 along b and 4.64 along c of the calculated Pba2 cell", "refractive index": "a mean over directions, with 2.19 along a, 2.12 along b and 2.15 along c of the calculated Pba2 cell"}, "vCPU_hours": 6.6, "longest_run": "PBE+D3 DFPT Γ-point phonons, permittivity and Born charges with their ground state (48 atoms, 24 k-points, 96-point k-mesh for the field's response in a reduced basis): 25 min on 16 vCPUs (AMD EPYC)"}, {"method": "revPBE+D3", "program": "dft", "structure_from": "revPBE+D3", "calculation": "the dielectric response", "qualified_as": {"refractive index": "of the electrons alone, at long wavelengths", "birefringence": "of the electrons alone, at long wavelengths; in size"}, "values": {"static permittivity": 20.5, "electronic permittivity": 4.62, "refractive index": 2.15, "birefringence": 0.0772}, "details": {"static permittivity": "a mean over directions, with 28.5 along a, 18.7 along b and 14.1 along c of the calculated Pba2 cell", "electronic permittivity": "a mean over directions, with 4.79 along a, 4.46 along b and 4.6 along c of the calculated Pba2 cell", "refractive index": "a mean over directions, with 2.19 along a, 2.11 along b and 2.15 along c of the calculated Pba2 cell"}, "vCPU_hours": 9.0, "longest_run": "revPBE+D3 DFPT Γ-point phonons, permittivity and Born charges with their ground state (48 atoms, 24 k-points, 96-point k-mesh for the field's response in a reduced basis): 34 min on 16 vCPUs (AMD EPYC)"}], "meta-GGAs": [{"method": "r²SCAN", "program": "dft", "structure_from": "r²SCAN", "calculation": "the dielectric response", "qualified_as": {"refractive index": "of the electrons alone, at long wavelengths", "birefringence": "of the electrons alone, at long wavelengths; in size"}, "values": {"static permittivity": 19.8, "electronic permittivity": 4.28, "refractive index": 2.07, "birefringence": 0.0692}, "details": {"static permittivity": "a mean over directions, with 29.1 along a, 16.6 along b and 13.7 along c of the calculated Pba2 cell", "electronic permittivity": "a mean over directions, with 4.42 along a, 4.13 along b and 4.28 along c of the calculated Pba2 cell", "refractive index": "a mean over directions, with 2.1 along a, 2.03 along b and 2.07 along c of the calculated Pba2 cell"}, "vCPU_hours": 23, "longest_run": "r²SCAN DFPT Γ-point phonons, permittivity and Born charges with their ground state (48 atoms, 16 k-points, 128-point k-mesh for the field's response in a reduced basis): 86 min on 16 vCPUs (Intel Xeon)"}, {"method": "r²SCAN", "program": "dft", "structure_from": "r²SCAN+rVV10", "calculation": "the dielectric response", "qualified_as": {"refractive index": "of the electrons alone, at long wavelengths", "birefringence": "of the electrons alone, at long wavelengths; in size"}, "values": {"electronic permittivity": 4.3, "refractive index": 2.07, "birefringence": 0.0674}, "details": {"electronic permittivity": "a mean over directions, with 4.44 along a, 4.16 along b and 4.31 along c of the calculated Pba2 cell", "refractive index": "a mean over directions, with 2.11 along a, 2.04 along b and 2.08 along c of the calculated Pba2 cell"}, "vCPU_hours": 25, "longest_run": "r²SCAN+rVV10 finite-difference Γ-point phonons with their ground state (48 atoms, 24 k-points): 87 min on 16 vCPUs (Intel Xeon)", "time_is_shared_with": ["r²SCAN+rVV10"]}, {"method": "r²SCAN", "program": "dft", "structure_from": "r²SCAN+D4", "calculation": "the dielectric response", "qualified_as": {"refractive index": "of the electrons alone, at long wavelengths", "birefringence": "of the electrons alone, at long wavelengths; in size"}, "values": {"electronic permittivity": 4.29, "refractive index": 2.07, "birefringence": 0.0679}, "details": {"electronic permittivity": "a mean over directions, with 4.43 along a, 4.15 along b and 4.3 along c of the calculated Pba2 cell", "refractive index": "a mean over directions, with 2.1 along a, 2.04 along b and 2.07 along c of the calculated Pba2 cell"}, "vCPU_hours": 6.9, "longest_run": "r²SCAN+D4 finite-difference Γ-point phonons with their ground state (48 atoms, 24 k-points): 17 min on 16 vCPUs (AMD EPYC)", "time_is_shared_with": ["r²SCAN+D4"]}, {"method": "r²SCAN+D3", "program": "dft", "structure_from": "r²SCAN+D3", "calculation": "the dielectric response", "qualified_as": {"refractive index": "of the electrons alone, at long wavelengths", "birefringence": "of the electrons alone, at long wavelengths; in size"}, "values": {"static permittivity": 19.2, "electronic permittivity": 4.3, "refractive index": 2.07, "birefringence": 0.0678}, "details": {"static permittivity": "a mean over directions, with 27.3 along a, 16.7 along b and 13.5 along c of the calculated Pba2 cell", "electronic permittivity": "a mean over directions, with 4.43 along a, 4.15 along b and 4.3 along c of the calculated Pba2 cell", "refractive index": "a mean over directions, with 2.11 along a, 2.04 along b and 2.07 along c of the calculated Pba2 cell"}, "vCPU_hours": 26, "longest_run": "r²SCAN+D3 DFPT Γ-point phonons, permittivity and Born charges with their ground state (48 atoms, 24 k-points, 96-point k-mesh for the field's response in a reduced basis): 98 min on 16 vCPUs (Intel Xeon)"}, {"method": "r²SCAN+D4", "program": "dft", "structure_from": "r²SCAN+D4", "calculation": "the dielectric response", "values": {"static permittivity": 19.3}, "details": {"static permittivity": "a mean over directions, with 27.7 along a, 16.7 along b and 13.6 along c of the calculated Pba2 cell"}, "vCPU_hours": 6.9, "longest_run": "r²SCAN+D4 finite-difference Γ-point phonons with their ground state (48 atoms, 24 k-points): 17 min on 16 vCPUs (AMD EPYC)", "time_is_shared_with": ["r²SCAN"]}, {"method": "r²SCAN+rVV10", "program": "dft", "structure_from": "r²SCAN+rVV10", "calculation": "the dielectric response", "values": {"static permittivity": 19.0}, "details": {"static permittivity": "a mean over directions, with 26.7 along a, 16.8 along b and 13.5 along c of the calculated Pba2 cell"}, "vCPU_hours": 25, "longest_run": "r²SCAN+rVV10 finite-difference Γ-point phonons with their ground state (48 atoms, 24 k-points): 87 min on 16 vCPUs (Intel Xeon)", "time_is_shared_with": ["r²SCAN"]}], "hybrid functionals": [{"method": "B3LYP", "program": "dft", "structure_from": "B3LYP", "calculation": "the dielectric response", "qualified_as": {"refractive index": "of the electrons alone, at long wavelengths", "birefringence": "of the electrons alone, at long wavelengths; in size"}, "caution": "Some of these results are doubtful; see the notes after them.", "values": {"static permittivity": 21.6, "electronic permittivity": 4.0, "refractive index": 2.0, "birefringence": 0.0726}, "details": {"static permittivity": "a mean over directions, with 36 along a, 15.3 along b and 13.5 along c of the calculated Pba2 cell", "electronic permittivity": "a mean over directions, with 4.14 along a, 3.85 along b and 4 along c of the calculated Pba2 cell", "refractive index": "a mean over directions, with 2.04 along a, 1.96 along b and 2 along c of the calculated Pba2 cell"}, "vCPU_hours": 71, "longest_run": "B3LYP DFPT Γ-point phonons with their ground state (48 atoms, 8 k-points): 88 min on 32 vCPUs (AMD EPYC)"}, {"method": "HSE06", "program": "dft", "structure_from": "HSE06", "calculation": "the dielectric response", "qualified_as": {"refractive index": "of the electrons alone, at long wavelengths", "birefringence": "of the electrons alone, at long wavelengths; in size"}, "caution": "Some of these results are doubtful; see the notes after them.", "values": {"static permittivity": 20.8, "electronic permittivity": 4.02, "refractive index": 2.0, "birefringence": 0.068}, "details": {"static permittivity": "a mean over directions, with 33.9 along a, 15.4 along b and 13.2 along c of the calculated Pba2 cell", "electronic permittivity": "a mean over directions, with 4.15 along a, 3.88 along b and 4.02 along c of the calculated Pba2 cell", "refractive index": "a mean over directions, with 2.04 along a, 1.97 along b and 2.01 along c of the calculated Pba2 cell"}, "vCPU_hours": 99, "longest_run": "HSE06 DFPT Γ-point phonons with their ground state (48 atoms, 8 k-points): 2.0 h on 32 vCPUs (AMD EPYC)"}, {"method": "HSE06+D3", "program": "dft", "structure_from": "HSE06+D3", "calculation": "the dielectric response", "qualified_as": {"refractive index": "of the electrons alone, at long wavelengths", "birefringence": "of the electrons alone, at long wavelengths; in size"}, "caution": "Some of these results are doubtful; see the notes after them.", "values": {"static permittivity": 18.9, "electronic permittivity": 4.07, "refractive index": 2.02, "birefringence": 0.064}, "details": {"static permittivity": "a mean over directions, with 28 along a, 15.9 along b and 12.9 along c of the calculated Pba2 cell", "electronic permittivity": "a mean over directions, with 4.2 along a, 3.94 along b and 4.07 along c of the calculated Pba2 cell", "refractive index": "a mean over directions, with 2.05 along a, 1.98 along b and 2.02 along c of the calculated Pba2 cell"}, "vCPU_hours": 88, "longest_run": "HSE06+D3 DFPT Γ-point phonons with their ground state (48 atoms, 8 k-points): 91 min on 32 vCPUs (AMD EPYC)"}, {"method": "HSEsol", "program": "dft", "structure_from": "HSEsol", "calculation": "the dielectric response", "qualified_as": {"refractive index": "of the electrons alone, at long wavelengths", "birefringence": "of the electrons alone, at long wavelengths; in size"}, "caution": "Some of these results are doubtful; see the notes after them.", "values": {"static permittivity": 19.2, "electronic permittivity": 4.09, "refractive index": 2.02, "birefringence": 0.0632}, "details": {"static permittivity": "a mean over directions, with 28.9 along a, 15.7 along b and 12.9 along c of the calculated Pba2 cell", "electronic permittivity": "a mean over directions, with 4.22 along a, 3.96 along b and 4.09 along c of the calculated Pba2 cell", "refractive index": "a mean over directions, with 2.05 along a, 1.99 along b and 2.02 along c of the calculated Pba2 cell"}, "vCPU_hours": 71, "longest_run": "HSEsol DFPT Γ-point phonons with their ground state (48 atoms, 8 k-points): 78 min on 32 vCPUs (AMD EPYC)"}, {"method": "PBE0", "program": "dft", "structure_from": "PBE0", "calculation": "the dielectric response", "qualified_as": {"refractive index": "of the electrons alone, at long wavelengths", "birefringence": "of the electrons alone, at long wavelengths; in size"}, "caution": "Some of these results are doubtful; see the notes after them.", "values": {"static permittivity": 20.7, "electronic permittivity": 4.01, "refractive index": 2.0, "birefringence": 0.0672}, "details": {"static permittivity": "a mean over directions, with 33.4 along a, 15.4 along b and 13.2 along c of the calculated Pba2 cell", "electronic permittivity": "a mean over directions, with 4.14 along a, 3.87 along b and 4.01 along c of the calculated Pba2 cell", "refractive index": "a mean over directions, with 2.04 along a, 1.97 along b and 2 along c of the calculated Pba2 cell"}, "vCPU_hours": 91, "longest_run": "PBE0 DFPT Γ-point phonons with their ground state (48 atoms, 8 k-points): 1.9 h on 32 vCPUs (Intel Xeon)"}, {"method": "r²SCAN with independent particles and HSE06's gap", "program": "dft", "structure_from": "r²SCAN", "calculation": "an absorption spectrum", "qualified_as": {"electronic permittivity": "a mean over directions"}, "values": {"electronic permittivity": 4.16}, "vCPU_hours": 7.0, "longest_run": "r²SCAN single point with independent-particle optics (48 atoms, 32 k-points, 131 empty bands): 16 min on 16 vCPUs (Intel Xeon)", "time_is_shared_with": ["r²SCAN with independent particles and HSE06's gap, at 589 nm", "r²SCAN with independent particles and HSE06's gap, at long wavelengths"]}, {"method": "r²SCAN with independent particles and HSE06's gap, at 589 nm", "program": "dft", "structure_from": "r²SCAN", "calculation": "an absorption spectrum", "qualified_as": {"refractive index": "a mean over directions", "birefringence": "in size"}, "values": {"refractive index": 2.09, "birefringence": 0.0429}, "vCPU_hours": 7.0, "longest_run": "r²SCAN single point with independent-particle optics (48 atoms, 32 k-points, 131 empty bands): 16 min on 16 vCPUs (Intel Xeon)", "time_is_shared_with": ["r²SCAN with independent particles and HSE06's gap", "r²SCAN with independent particles and HSE06's gap, at long wavelengths"]}, {"method": "r²SCAN with independent particles and HSE06's gap, at long wavelengths", "program": "dft", "structure_from": "r²SCAN", "calculation": "an absorption spectrum", "qualified_as": {"refractive index": "a mean over directions", "birefringence": "in size"}, "values": {"refractive index": 2.04, "birefringence": 0.0394}, "vCPU_hours": 7.0, "longest_run": "r²SCAN single point with independent-particle optics (48 atoms, 32 k-points, 131 empty bands): 16 min on 16 vCPUs (Intel Xeon)", "time_is_shared_with": ["r²SCAN with independent particles and HSE06's gap", "r²SCAN with independent particles and HSE06's gap, at 589 nm"]}, {"method": "r²SCAN0", "program": "dft", "structure_from": "r²SCAN0", "calculation": "the dielectric response", "qualified_as": {"refractive index": "of the electrons alone, at long wavelengths", "birefringence": "of the electrons alone, at long wavelengths; in size"}, "caution": "Some of these results are doubtful; see the notes after them.", "values": {"static permittivity": 19.2, "electronic permittivity": 3.89, "refractive index": 1.97, "birefringence": 0.0615}, "details": {"static permittivity": "a mean over directions, with 30.1 along a, 14.6 along b and 12.8 along c of the calculated Pba2 cell", "electronic permittivity": "a mean over directions, with 4 along a, 3.76 along b and 3.89 along c of the calculated Pba2 cell", "refractive index": "a mean over directions, with 2 along a, 1.94 along b and 1.97 along c of the calculated Pba2 cell"}, "vCPU_hours": 73, "longest_run": "r²SCAN0 DFPT Γ-point phonons with their ground state (48 atoms, 8 k-points): 89 min on 32 vCPUs (AMD EPYC)"}, {"method": "r²SCANh", "program": "dft", "structure_from": "r²SCANh", "calculation": "the dielectric response", "qualified_as": {"refractive index": "of the electrons alone, at long wavelengths", "birefringence": "of the electrons alone, at long wavelengths; in size"}, "caution": "Some of these results are doubtful; see the notes after them.", "values": {"static permittivity": 19.5, "electronic permittivity": 4.08, "refractive index": 2.02, "birefringence": 0.0655}, "details": {"static permittivity": "a mean over directions, with 29.4 along a, 15.7 along b and 13.3 along c of the calculated Pba2 cell", "electronic permittivity": "a mean over directions, with 4.21 along a, 3.95 along b and 4.09 along c of the calculated Pba2 cell", "refractive index": "a mean over directions, with 2.05 along a, 1.99 along b and 2.02 along c of the calculated Pba2 cell"}, "vCPU_hours": 88, "longest_run": "r²SCANh DFPT Γ-point phonons with their ground state (48 atoms, 8 k-points): 1.8 h on 32 vCPUs (AMD EPYC)"}]}, "notes_on_the_results": {"notes_on_several_methods": [{"methods": ["B3LYP", "HSE06", "HSE06+D3", "HSEsol", "PBE0", "r²SCAN0", "r²SCANh"], "note": "The field's k-mesh was a little too coarse. So the response is corrected by two thirds of the change that r²SCAN shows from that mesh to a converged one, since HSE06's electronic permittivity changed by about that share in our tests."}]}}